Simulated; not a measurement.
{"material": "amorphous SiO₂/largely crystalline HfO₂ with an oxide layer of 75% Ca and 25% Ra", "family": "dipole layers between amorphous silica and largely crystalline hafnia", "design": {"dopant": "Ca", "codopant": "Ra", "share": 25}, "added_cations_1e14_per_cm2": {"Ca": 5.44, "Ra": 1.81}, "method": "Learned potentials made this structure. NEP89 quenched the two films, and PET-MAD relaxed them, and then, with every mass set to 25 u, melted the middle of the stack at 5000 K, held it at 3200 K for 4.5 ps, cooled it to 1400 K in 9 ps and then to 100 K, and relaxed it. r²SCAN at 500 eV (PAW, Γ point, dipole correction) then relaxed it for up to 12 steps, towards 0.12 eV/Å. Atoms tagged 0 stayed where the potentials put them, and those tagged 2 moved as one body. The undoped stacks' and crystalline oxides' values were calculated beforehand in the DFT code, with the same PAW files. A threshold shift is the vacuum step of a blank, which is the same stack with a layer of HfO₂, less this stack's.", "check_against_measurements": "This method missed its check: for six elements, differences between mean shifts were 0.32 V off, where 0.25 was allowed and predicting no change gives 0.44. That supports a large change's direction, and not its size. The other quantities are unchecked. No measured shift was compared for Ca. No measured shift was compared for Ra.", "limits": "There is no silicon channel, gate metal or fixed charge, and the layer was put at the interface by hand. The potentials have no explicit long-range electrostatics. PET-MAD's energies favour large dipoles more than r²SCAN's do, so it probably exaggerates differences between layers. The slab's free faces can set its gap. The melt's height is fixed by an assumed volume for each oxide, which the added thickness mostly repeats.", "note": "This is one small glass. Its step scatters from glass to glass by 0.6 to 1.2 V, depending on the layer, so only the mean of many is a prediction. A state's shares are as the DFT code divides it among the atoms, and another division would give other shares.", "zero_of_the_shifts": "The blank only adds HfO₂ to HfO₂, which should shift nothing, yet its vacuum step lies 0.26 ± 0.05 V from that of the stack with no layer, for an unknown cause. So the zero of these shifts is unsure by about that much, and those from the blank were mostly more negative than the measured ones.", "threshold_shift_of_all_cells_V": {"mean": -1.107, "standard_error": 0.083, "cells": 127, "mean_from_the_stack_with_no_layer": -0.846}, "r2SCAN": {"vacuum_step_hafnia_less_silica_eV": -1.887, "slab_gap_eV": 3.429, "highest_filled_state_shares": {"O": 0.94, "Si": 0.04, "Hf": 0.0, "Ca": 0.02, "Ra": 0.0}, "lowest_empty_state_shares": {"O": 0.39, "Si": 0.0, "Hf": 0.61, "Ca": 0.0, "Ra": 0.0}, "threshold_shift_V": 0.522, "largest_force_left_eV_per_angstrom": 0.112, "dopants": {"Ca": {"effective_coordination_number": 4.83, "oxygen_bond_angstrom": 2.331, "share_of_its_oxygens_on_Si": 0.75, "share_of_its_oxygens_on_Hf": 0.29}, "Ra": {"effective_coordination_number": 6.74, "oxygen_bond_angstrom": 2.896, "share_of_its_oxygens_on_Si": 0.57, "share_of_its_oxygens_on_Hf": 0.64}}, "Si_O_Si_bridges": 41, "oxygens_on_one_Si": 15, "O_O_bonds": 0}, "structure_from_the_learned_potentials": {"cell_angstrom": [10.5, 10.5, 29.0], "elements": "O O O O O Si Si O Si Si Si Si O O O O O O Si O O O Si O Si Si O Si Si O O O O O O Si O O O O Si O O O O Si Si Si O O O Si Si Si O O O O O O O Si O O O Si O O Si Si O O Hf O O O Hf Hf O O O O Hf O O Hf O O Hf O Hf O O O Hf O O O O O Hf Hf O O O O O O O Hf O O O O O O O Hf Hf Hf Hf O O O O O Hf O O Hf Hf O O Hf Hf O O Hf Hf O Hf Hf O O O O O Ca Ca Ra Ca O O O O Ra Ca Ca O Ca", "tags": "0001110111010010110000111011001110100011000101001010110000100111100011111221121121211121112222111222211222222112111211222111222222121121121112211111111111111111", "positions_angstrom": [[0.65, 7.372, 8.663], [7.923, 1.244, 8.892], [8.606, 9.774, 5.879], [2.983, 2.84, 9.675], [3.091, 9.633, 13.366], [8.193, 7.87, 11.433], [7.054, 9.508, 6.322], [3.734, 4.987, 11.074], [8.029, 2.876, 9.263], [3.764, 5.311, 12.73], [3.577, 5.791, 7.254], [3.885, 0.136, 12.366], [9.646, 9.429, 8.187], [1.666, 3.479, 5.327], [9.057, 7.44, 10.14], [0.365, 2.667, 7.425], [10.361, 3.279, 12.758], [3.786, 6.988, 12.9], [6.63, 6.561, 7.057], [2.725, 1.775, 6.949], [2.504, 6.864, 6.655], [7.392, 6.573, 8.502], [2.197, 1.453, 10.138], [1.028, 2.054, 11.104], [1.669, 1.746, 16.628], [6.426, 0.661, 8.629], [5.731, 0.502, 10.06], [9.096, 4.349, 13.035], [10.016, 9.482, 6.619], [9.395, 3.806, 5.554], [6.852, 3.432, 10.189], [2.546, 4.596, 13.487], [5.287, 9.803, 12.208], [0.58, 0.2, 6.436], [7.364, 1.057, 12.142], [1.262, 1.297, 7.438], [8.175, 3.65, 7.867], [7.003, 2.709, 5.628], [7.644, 9.348, 10.951], [1.144, 4.578, 10.466], [0.353, 3.848, 6.278], [1.536, 0.612, 8.867], [5.041, 6.431, 7.346], [4.062, 1.618, 12.926], [3.737, 4.37, 6.508], [2.788, 8.064, 13.664], [5.783, 1.675, 5.937], [3.136, 2.977, 5.943], [7.02, 6.928, 11.908], [4.432, 2.27, 5.21], [1.539, 3.107, 17.612], [7.929, 3.869, 6.281], [2.678, 4.446, 9.949], [0.19, 8.889, 12.367], [6.676, 9.743, 7.895], [6.801, 7.912, 6.152], [5.627, 1.62, 7.572], [6.175, 0.134, 5.496], [5.25, 4.881, 13.151], [0.434, 5.36, 6.895], [0.163, 8.031, 6.202], [10.123, 8.368, 9.374], [0.253, 9.186, 10.692], [3.027, 0.33, 10.962], [9.257, 8.128, 12.653], [0.928, 6.899, 7.108], [2.892, 5.455, 8.686], [7.207, 5.324, 6.17], [6.525, 10.435, 11.387], [10.458, 3.656, 11.085], [9.473, 2.822, 10.054], [2.851, 7.689, 15.212], [7.954, 4.06, 15.609], [1.54, 0.168, 21.777], [10.284, 8.273, 23.787], [6.83, 6.168, 20.033], [6.951, 7.284, 17.264], [3.288, 1.585, 22.26], [8.549, 1.034, 18.141], [10.439, 1.458, 20.132], [6.789, 0.215, 23.732], [7.822, 3.496, 13.601], [10.286, 6.833, 22.264], [1.446, 6.678, 18.036], [0.947, 0.742, 17.757], [10.127, 7.82, 18.121], [5.036, 7.948, 21.973], [3.145, 9.492, 19.164], [10.06, 2.628, 18.413], [0.903, 1.683, 15.259], [5.037, 9.421, 23.362], [8.548, 5.419, 21.778], [3.287, 0.215, 23.733], [8.534, 7.945, 21.976], [3.633, 2.6, 18.419], [0.035, 4.224, 19.542], [8.309, 8.788, 18.024], [6.783, 8.274, 23.79], [5.036, 2.699, 21.97], [6.788, 5.464, 23.732], [5.037, 4.17, 23.361], [1.58, 5.555, 19.678], [1.303, 7.869, 12.966], [10.29, 5.464, 23.737], [3.287, 5.466, 23.735], [3.288, 8.275, 23.788], [8.548, 0.168, 21.778], [1.539, 5.418, 21.778], [10.289, 0.213, 23.735], [8.276, 10.147, 19.608], [10.252, 6.673, 20.143], [8.537, 2.696, 21.975], [5.086, 6.828, 17.995], [3.133, 4.334, 19.361], [9.544, 3.496, 16.633], [1.536, 7.946, 21.977], [6.72, 8.319, 15.693], [1.42, 0.045, 19.655], [3.285, 6.836, 22.262], [6.784, 6.835, 22.264], [1.537, 9.42, 23.363], [3.307, 6.694, 20.183], [5.387, 3.716, 18.622], [9.233, 4.858, 11.498], [5.042, 0.172, 21.777], [10.289, 3.024, 23.784], [8.537, 9.419, 23.362], [6.785, 3.025, 23.786], [1.54, 2.696, 21.973], [1.539, 4.17, 23.362], [8.687, 5.316, 19.69], [3.289, 3.024, 23.787], [0.04, 8.321, 16.335], [4.909, 5.562, 19.552], [6.786, 1.586, 22.262], [10.335, 9.332, 19.55], [6.91, 2.535, 16.292], [8.54, 4.17, 23.362], [4.939, 10.323, 19.745], [6.815, 1.196, 20.149], [6.808, 2.238, 18.234], [10.288, 1.583, 22.261], [5.038, 5.421, 21.776], [3.266, 1.671, 16.637], [9.273, 5.334, 14.292], [6.89, 5.648, 16.033], [5.119, 1.077, 18.224], [6.183, 6.82, 14.03], [3.221, 8.006, 17.388], [9.121, 10.299, 15.377], [1.888, 2.306, 13.384], [6.481, 9.162, 19.653], [8.784, 6.265, 17.897], [8.181, 3.52, 19.007], [3.171, 1.459, 20.039], [1.008, 5.632, 15.48], [9.462, 0.751, 11.154], [5.976, 2.866, 12.378], [0.061, 10.353, 12.981], [6.41, 5.643, 10.157]]}, "structure_after_r2SCAN": {"cell_angstrom": [10.5, 10.5, 29.0], "elements": "O O O O O Si Si O Si Si Si Si O O O O O O Si O O O Si O Si Si O Si Si O O O O O O Si O O O O Si O O O O Si Si Si O O O Si Si Si O O O O O O O Si O O O Si O O Si Si O O Hf O O O Hf Hf O O O O Hf O O Hf O O Hf O Hf O O O Hf O O O O O Hf Hf O O O O O O O Hf O O O O O O O Hf Hf Hf Hf O O O O O Hf O O Hf Hf O O Hf Hf O O Hf Hf O Hf Hf O O O O O Ca Ca Ra Ca O O O O Ra Ca Ca O Ca", "tags": "0001110111010010110000111011001110100011000101001010110000100111100011111221121121211121112222111222211222222112111211222111222222121121121112211111111111111111", "positions_angstrom": [[0.65, 7.372, 8.663], [7.923, 1.244, 8.892], [8.606, 9.774, 5.879], [2.957, 2.848, 9.639], [3.067, 9.645, 13.331], [8.181, 8.037, 11.445], [7.054, 9.508, 6.322], [3.735, 4.93, 11.073], [8.016, 2.868, 9.248], [3.758, 5.345, 12.691], [3.577, 5.791, 7.254], [3.863, 0.166, 12.356], [9.646, 9.429, 8.187], [1.666, 3.479, 5.327], [9.048, 7.509, 10.185], [0.365, 2.667, 7.425], [10.336, 3.489, 12.682], [3.68, 7.034, 12.764], [6.63, 6.561, 7.057], [2.725, 1.775, 6.949], [2.504, 6.864, 6.655], [7.392, 6.573, 8.502], [2.171, 1.478, 10.133], [1.007, 2.104, 11.089], [1.307, 2.284, 16.508], [6.426, 0.661, 8.629], [5.701, 0.559, 10.052], [9.024, 4.512, 12.906], [10.016, 9.482, 6.619], [9.395, 3.806, 5.554], [6.842, 3.387, 10.188], [2.565, 4.605, 13.45], [5.281, 9.838, 12.206], [0.58, 0.2, 6.436], [7.327, 1.125, 12.159], [1.262, 1.297, 7.438], [8.175, 3.65, 7.867], [7.003, 2.709, 5.628], [7.627, 9.473, 10.872], [1.13, 4.634, 10.407], [0.353, 3.848, 6.278], [1.536, 0.612, 8.867], [5.041, 6.431, 7.346], [4.039, 1.641, 12.928], [3.737, 4.37, 6.508], [2.689, 8.083, 13.559], [5.783, 1.675, 5.937], [3.136, 2.977, 5.943], [7.014, 7.106, 11.939], [4.432, 2.27, 5.21], [1.226, 3.676, 17.464], [7.929, 3.869, 6.281], [2.677, 4.449, 9.934], [0.171, 9.048, 12.348], [6.676, 9.743, 7.895], [6.801, 7.912, 6.152], [5.627, 1.62, 7.572], [6.175, 0.134, 5.496], [5.267, 5.038, 13.147], [0.434, 5.36, 6.895], [0.163, 8.031, 6.202], [10.133, 8.389, 9.376], [0.24, 9.265, 10.666], [3.016, 0.362, 10.953], [9.192, 8.407, 12.666], [0.928, 6.899, 7.108], [2.892, 5.455, 8.686], [7.207, 5.324, 6.17], [6.496, 10.515, 11.381], [10.424, 3.742, 11.011], [9.471, 2.846, 10.012], [2.737, 7.686, 15.091], [7.68, 4.552, 15.388], [1.177, 0.679, 21.58], [9.922, 8.784, 23.59], [6.468, 6.701, 19.85], [6.637, 7.826, 17.074], [2.924, 2.096, 22.063], [8.197, 1.574, 17.934], [10.032, 1.943, 19.968], [6.426, 0.726, 23.534], [7.768, 3.653, 13.48], [9.922, 7.344, 22.066], [1.049, 6.978, 17.82], [0.554, 1.361, 17.656], [9.872, 8.337, 18.043], [4.673, 8.459, 21.776], [2.786, 10.021, 18.977], [9.687, 3.144, 18.273], [0.537, 2.227, 15.143], [4.674, 9.932, 23.165], [8.185, 5.93, 21.58], [2.924, 0.727, 23.536], [8.171, 8.456, 21.778], [3.306, 3.121, 18.247], [-0.36, 4.711, 19.436], [8.086, 9.33, 17.767], [6.42, 8.785, 23.592], [4.673, 3.21, 21.773], [6.425, 5.975, 23.535], [4.674, 4.682, 23.163], [1.239, 5.975, 19.49], [1.207, 7.928, 12.884], [9.927, 5.976, 23.54], [2.924, 5.977, 23.538], [2.925, 8.786, 23.59], [8.185, 0.679, 21.58], [1.176, 5.929, 21.581], [9.926, 0.724, 23.538], [7.959, 10.688, 19.385], [9.923, 7.191, 19.956], [8.174, 3.208, 21.778], [4.732, 7.369, 17.773], [2.83, 4.809, 19.255], [9.197, 4.045, 16.523], [1.173, 8.457, 21.779], [6.473, 8.829, 15.491], [1.076, 0.548, 19.477], [2.922, 7.347, 22.065], [6.421, 7.346, 22.066], [1.174, 9.932, 23.165], [2.926, 7.203, 19.982], [5.034, 4.266, 18.364], [9.124, 4.931, 11.332], [4.679, 0.683, 21.58], [9.926, 3.535, 23.587], [8.174, 9.931, 23.165], [6.422, 3.536, 23.589], [1.177, 3.207, 21.776], [1.176, 4.681, 23.165], [8.324, 5.847, 19.485], [2.926, 3.535, 23.589], [0.297, 9.19, 16.604], [4.554, 6.127, 19.313], [6.423, 2.098, 22.064], [9.984, 9.838, 19.466], [6.58, 3.07, 16.084], [8.177, 4.681, 23.164], [4.604, 10.832, 19.53], [6.455, 1.7, 19.947], [6.454, 2.782, 18.01], [9.925, 2.094, 22.063], [4.675, 5.932, 21.579], [2.899, 2.18, 16.455], [9.133, 5.597, 14.081], [6.665, 6.18, 15.838], [4.77, 1.612, 18.034], [5.884, 7.264, 13.89], [2.592, 8.542, 17.113], [8.903, 10.738, 15.272], [1.837, 2.376, 13.349], [6.157, 9.688, 19.344], [8.458, 6.815, 17.732], [7.799, 4.043, 18.851], [2.824, 1.973, 19.857], [0.914, 5.616, 15.358], [9.441, 0.817, 11.113], [5.905, 2.941, 12.385], [0.144, 10.522, 12.943], [6.765, 5.628, 10.268]]}, "run_times": ["melt and quench of 2 cells with the learned potential PET-MAD, 64 runs (160 atoms): 3,443 to 6,582 s each on 4 vCPUs (AMD EPYC, Intel Xeon).", "r²SCAN relaxation, 127 runs (160 atoms): 231 to 2,718 s each on 16 vCPUs (AMD EPYC, Intel Xeon).", "HSE06 single point, 4 runs (160 atoms): 812 to 946 s each on 16 vCPUs (Intel Xeon)."]}